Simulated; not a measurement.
{"formula": "ScZr2Fe3", "space_group": "P4/mmm", "property": "electric field gradients and quadrupole couplings", "method": {"name": "r²SCAN", "program": "dft", "known_error": "In our tests on 74 crystals, none a known magnet or with a U, 83 quadrupole couplings lay typically 10% from the measured ones, but small ones can be far off, and in four salts with nearly degenerate d orbitals Fe's Mössbauer splittings were mostly 1.6 to 3 times too large."}, "notes": ["The gradients are for atoms at rest. Vzz is the tensor's principal value of largest size. A coupling is the size of eQVzz/h, for the isotope's tabulated quadrupole moment Q (Stone, IAEA, INDC(NDS)-0833, 2021). A site's number counts its element's sites in the structure's order.", "The gradients are those of the magnetic state, whose order, uneven filling of the orbitals or slight distortion can give a site a gradient or an asymmetry that the structure's symmetry forbids. Where it makes a site's atoms differ, the largest is given. An NQR line leaves out the hyperfine field of that order, which would split it.", "The remaining notes are on the crystal's structure and ground state.", "r²SCAN puts the magnetic metals Cr, Fe and Co too low in energy beside many of their compounds, so one that has been made can seem unstable, most of all where that element is among its competing phases.", "r²SCAN can give a metal moments that are too large, or that the real one lacks, and can choose the wrong order."], "caution": "Some of these results are doubtful; see the notes after them.", "values": {"sites": {"Sc": {"Vzz_1e21_V_per_m2": 0.0}, "Zr": {"Vzz_1e21_V_per_m2": 2.46, "asymmetry": 0.0, "isotope": "91Zr", "quadrupole_coupling_size_MHz": 10.5, "highest_NQR_line_MHz": 3.14}, "Fe1": {"Vzz_1e21_V_per_m2": -1.93, "asymmetry": 0.0}, "Fe2": {"Vzz_1e21_V_per_m2": -2.11, "asymmetry": 0.0}}}, "structure": {"cell": {"a": 3.204, "c": 9.555}, "sites": [["Sc", "1a", 0, 0, 0], ["Zr", "2g", 0, 0, 0.3337], ["Fe", "1d", 0.5, 0.5, 0.5], ["Fe", "2h", 0.5, 0.5, 0.1733]], "relaxed_in": "r²SCAN", "starting_structure": "a guess, made by putting other elements into a known structure and scaling its cell"}, "ground_state": {"method": "r²SCAN", "program": "dft", "energy_above_hull_meV_per_atom": 187, "magnetic_order": "antiferromagnetic"}, "notes_on_the_results": {"notes": ["At Sc, Vzz is under 0.005 in size, and is counted as zero.", "At Zr, Fe1 and Fe2, a coarser mesh of k-points may change the gradient by up to a quarter, or by 0.04 × 10²¹ V/m² where it is small."]}, "run_times": {"this_property": ["r²SCAN single point with electric field gradients, 2 runs (12 atoms, spin-polarised): 21 s (484 k-points) and 42 s (968 k-points) on 16 vCPUs (AMD EPYC)."]}}